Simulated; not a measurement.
{"material": "amorphous SiO₂/largely crystalline HfO₂ with an oxide layer of 50% In and 50% Nd", "family": "dipole layers between amorphous silica and largely crystalline hafnia", "design": {"dopant": "Nd", "codopant": "In", "share": 50}, "added_cations_1e14_per_cm2": {"In": 3.63, "Nd": 3.63}, "method": "Learned potentials made this structure. NEP89 quenched the two films, and PET-MAD relaxed them, and then, with every mass set to 25 u, melted the middle of the stack at 5000 K, held it at 3200 K for 4.5 ps, cooled it to 1400 K in 9 ps and then to 100 K, and relaxed it. r²SCAN in our DFT code at 500 eV (PAW, Γ point, dipole correction) then relaxed it for up to 12 steps, towards 0.12 eV/Å. Atoms tagged 0 stayed where the potentials put them, and those tagged 2 moved as one body. The undoped stacks' and crystalline oxides' values were calculated beforehand in our DFT code, with the same PAW files. A threshold shift is the vacuum step of a blank, which is the same stack with a layer of HfO₂, less this stack's. The learned potential is poor for open 4f shells, so it melted La in place of Nd, and only the DFT relaxation tells the two apart. There Nd is trivalent, with its 4f electrons held in the core, so their levels are left out of the gap.", "check_against_measurements": "This method missed its check: for six elements, differences between mean shifts were 0.32 V off, where 0.25 was allowed and predicting no change gives 0.44. That supports a large change's direction, and not its size. The other quantities are unchecked. No measured shift was compared for In. No measured shift was compared for Nd.", "limits": "There is no silicon channel, gate metal or fixed charge, and the layer was put at the interface by hand. The potentials have no explicit long-range electrostatics. PET-MAD's energies favour large dipoles more than r²SCAN's do, so it probably exaggerates differences between layers. The slab's free faces can set its gap. The melt's height is fixed by an assumed volume for each oxide, which the added thickness mostly repeats.", "note": "This is one small glass. Its step scatters from glass to glass by 0.6 to 1.2 V, depending on the layer, so only the mean of many is a prediction. A state's shares are as our DFT code divides it among the atoms, and another division would give other shares.", "caution": "Some of these results are doubtful; see the notes after them.", "zero_of_the_shifts": "The blank only adds HfO₂ to HfO₂, which should shift nothing, yet its vacuum step lies 0.26 ± 0.05 V from that of the stack with no layer, for an unknown cause. So the zero of these shifts is unsure by about that much, and those from the blank were mostly more negative than the measured ones.", "threshold_shift_of_all_cells_V": {"mean": -0.443, "standard_error": 0.072, "cells": 127, "mean_from_the_stack_with_no_layer": -0.181}, "r2SCAN": {"vacuum_step_hafnia_less_silica_eV": -0.704, "slab_gap_eV": 3.149, "highest_filled_state_shares": {"O": 0.95, "Si": 0.0, "Hf": 0.05, "Nd": 0.0, "In": 0.0}, "lowest_empty_state_shares": {"O": 0.54, "Si": 0.02, "Hf": 0.06, "Nd": 0.04, "In": 0.33}, "threshold_shift_V": -1.22, "largest_force_left_eV_per_angstrom": 0.067, "dopants": {"In": {"effective_coordination_number": 4.88, "oxygen_bond_angstrom": 2.153, "share_of_its_oxygens_on_Si": 0.33, "share_of_its_oxygens_on_Hf": 0.72}, "Nd": {"effective_coordination_number": 5.48, "oxygen_bond_angstrom": 2.373, "share_of_its_oxygens_on_Si": 0.55, "share_of_its_oxygens_on_Hf": 0.45}}, "Si_O_Si_bridges": 44, "oxygens_on_one_Si": 9, "O_O_bonds": 0}, "structure_from_the_learned_potentials": {"cell_angstrom": [10.5, 10.5, 29.0], "elements": "O O O O O Si O Si O O O O Si O Si O Si O Si O O O O Si O Si Si Si O Si O O O Si O Si Si O Si Si O O Si O O Si O Si O O O O O O O Si Si O O O O Si O O O O O O Si O O Si O O O O Hf O Hf Hf Hf Hf O O O O O O O Hf O O O O O O Hf O Hf Hf O O O O O O Hf O O O O Hf O Hf O O O Hf O Hf O O O O Hf O O O O O Hf Hf Hf O O Hf Hf O O Hf O Hf Hf Hf O Nd O O O Nd O O O In In O O O In Nd O O Nd In", "tags": "11101000101010011001111111101001000111111101001000110011101000000100001011211122222121222121112122121111212211212121222222112212221211111211211211111111111111111111", "positions_angstrom": [[4.608, 1.491, 10.434], [2.247, 8.054, 10.065], [4.667, 7.002, 10.389], [7.817, 4.798, 7.97], [0.248, 4.586, 12.222], [1.522, 1.25, 6.219], [5.402, 3.393, 7.713], [4.64, 0.647, 6.35], [6.624, 7.915, 11.829], [2.52, 8.545, 5.399], [3.832, 5.298, 12.339], [1.077, 5.396, 6.7], [4.492, 0.251, 9.401], [9.558, 6.74, 7.931], [8.636, 4.002, 6.814], [9.52, 0.997, 9.384], [1.066, 8.431, 11.13], [3.071, 0.876, 6.105], [10.462, 2.067, 8.572], [6.27, 5.317, 11.428], [4.275, 8.294, 12.677], [7.704, 6.822, 9.766], [4.176, 4.508, 9.789], [7.359, 6.594, 11.313], [10.427, 9.303, 10.384], [1.631, 0.648, 12.862], [5.082, 8.31, 11.312], [1.106, 8.886, 6.116], [8.866, 3.033, 11.722], [4.436, 5.568, 5.718], [0.708, 10.421, 5.656], [0.474, 2.975, 9.874], [4.964, 9.688, 5.716], [10.241, 6.297, 6.512], [1.336, 2.779, 5.613], [7.43, 0.156, 12.945], [10.195, 6.093, 12.57], [8.341, 10.485, 11.59], [4.583, 1.24, 12.051], [9.731, 0.204, 10.802], [3.334, 5.057, 15.078], [9.47, 5.01, 9.986], [2.011, 4.146, 6.246], [0.29, 0.865, 11.874], [1.316, 8.785, 7.743], [4.153, 4.334, 8.198], [3.199, 0.489, 12.419], [5.995, 3.208, 6.188], [0.04, 7.7, 5.734], [4.352, 5.691, 7.338], [0.411, 7.023, 11.503], [1.084, 0.328, 14.422], [7.597, 3.036, 6.083], [9.241, 5.176, 5.844], [2.963, 10.292, 9.155], [10.017, 3.797, 10.913], [4.624, 5.507, 10.971], [9.753, 3.099, 7.554], [8.542, 6.157, 12.349], [5.626, 4.54, 5.324], [3.855, 8.33, 7.638], [4.02, 8.399, 6.008], [4.667, 7.1, 5.272], [5.421, 1.825, 5.584], [1.115, 1.322, 7.764], [5.18, 9.496, 10.195], [2.792, 3.655, 7.599], [5.012, 0.698, 7.934], [2.661, 8.774, 8.66], [3.067, 4.83, 5.204], [4.739, 2.667, 12.793], [8.626, 5.834, 8.899], [7.951, 2.895, 18.696], [1.288, 6.291, 17.542], [2.297, 2.073, 23.795], [5.88, 4.437, 15.062], [5.895, 6.87, 17.772], [4.095, 5.516, 17.774], [7.546, 8.471, 23.368], [2.295, 5.884, 22.273], [0.546, 8.472, 23.371], [0.546, 3.22, 23.37], [7.546, 6.998, 21.98], [4.182, 0.338, 17.989], [0.545, 9.722, 21.786], [3.072, 2.353, 15.746], [0.547, 1.749, 21.98], [5.797, 7.326, 23.794], [0.547, 4.472, 21.788], [4.331, 3.785, 16.428], [9.294, 9.765, 23.741], [3.977, 3.001, 18.342], [5.772, 5.798, 20.071], [4.443, 7.916, 18.879], [9.295, 2.073, 23.794], [9.414, 0.628, 20.073], [4.047, 8.47, 23.371], [7.545, 1.748, 21.98], [5.76, 1.754, 18.588], [5.795, 5.884, 22.272], [9.429, 5.218, 17.33], [9.776, 8.308, 15.874], [8.697, 4.5, 14.736], [2.119, 8.647, 18.963], [2.296, 7.324, 23.796], [0.378, 3.265, 18.736], [5.795, 0.635, 22.27], [9.296, 7.324, 23.796], [7.318, 7.024, 15.965], [5.793, 0.182, 20.076], [4.044, 4.47, 21.789], [0.41, 5.187, 18.989], [7.545, 9.721, 21.784], [9.18, 6.318, 15.767], [4.044, 9.72, 21.787], [5.981, 2.458, 16.72], [2.293, 9.766, 23.744], [2.295, 0.635, 22.271], [0.546, 6.999, 21.981], [9.296, 0.636, 22.269], [5.796, 2.075, 23.795], [5.795, 4.516, 23.746], [9.208, 5.54, 20.089], [0.056, 6.577, 14.07], [7.546, 3.22, 23.371], [4.046, 1.748, 21.981], [2.286, 5.41, 20.025], [4.045, 6.997, 21.984], [7.544, 4.471, 21.787], [2.293, 4.515, 23.747], [3.908, 9.704, 19.639], [9.296, 5.885, 22.271], [7.825, 9.648, 19.645], [0.658, 0.418, 17.867], [1.658, 2.365, 13.108], [2.867, 7.425, 17.509], [4.116, 4.54, 19.638], [9.295, 4.514, 23.744], [9.51, 8.613, 19.478], [0.605, 9.773, 19.62], [5.796, 9.766, 23.743], [9.648, 1.82, 18.28], [7.432, 4.53, 19.702], [4.046, 3.22, 23.372], [7.888, 1.512, 13.755], [7.815, 9.464, 16.185], [5.79, 3.194, 20.007], [7.07, 8.353, 18.339], [1.422, 9.179, 12.56], [10.03, 2.492, 14.12], [7.653, 0.443, 18.104], [7.515, 9.444, 13.973], [5.885, 0.383, 12.466], [3.079, 3.709, 13.57], [7.711, 3.689, 16.51], [9.258, 2.145, 16.328], [4.663, 7.552, 16.31], [2.32, 0.363, 20.22], [2.466, 0.56, 16.65], [4.975, 6.728, 14.272], [6.76, 5.056, 17.831], [2.33, 8.922, 16.13], [6.939, 3.61, 13.143], [0.894, 8.692, 14.638]]}, "structure_after_r2SCAN": {"cell_angstrom": [10.5, 10.5, 29.0], "elements": "O O O O O Si O Si O O O O Si O Si O Si O Si O O O O Si O Si Si Si O Si O O O Si O Si Si O Si Si O O Si O O Si O Si O O O O O O O Si Si O O O O Si O O O O O O Si O O Si O O O O Hf O Hf Hf Hf Hf O O O O O O O Hf O O O O O O Hf O Hf Hf O O O O O O Hf O O O O Hf O Hf O O O Hf O Hf O O O O Hf O O O O O Hf Hf Hf O O Hf Hf O O Hf O Hf Hf Hf O Nd O O O Nd O O O In In O O O In Nd O O Nd In", "tags": "11101000101010011001111111101001000111111101001000110011101000000100001011211122222121222121112122121111212211212121222222112212221211111211211211111111111111111111", "positions_angstrom": [[4.649, 1.474, 10.406], [2.264, 8.033, 10.044], [4.689, 6.962, 10.317], [7.817, 4.798, 7.97], [0.289, 4.604, 12.151], [1.522, 1.25, 6.219], [5.402, 3.393, 7.713], [4.64, 0.647, 6.35], [6.568, 7.866, 11.84], [2.52, 8.545, 5.399], [3.822, 5.29, 12.291], [1.077, 5.396, 6.7], [4.5, 0.234, 9.389], [9.558, 6.74, 7.931], [8.636, 4.002, 6.814], [9.493, 1.018, 9.346], [1.059, 8.442, 11.068], [3.071, 0.876, 6.105], [10.462, 2.067, 8.572], [6.275, 5.284, 11.393], [4.191, 8.277, 12.57], [7.695, 6.818, 9.755], [4.172, 4.467, 9.784], [7.344, 6.583, 11.299], [10.447, 9.329, 10.298], [1.638, 0.664, 12.769], [5.052, 8.281, 11.248], [1.106, 8.886, 6.116], [8.893, 3.059, 11.656], [4.436, 5.568, 5.718], [0.708, 10.421, 5.656], [0.515, 2.968, 9.85], [4.964, 9.688, 5.716], [10.241, 6.297, 6.512], [1.336, 2.779, 5.613], [7.441, 0.157, 12.854], [10.212, 6.104, 12.486], [8.285, 10.468, 11.456], [4.608, 1.227, 12.02], [9.705, 0.196, 10.742], [3.347, 5.111, 14.981], [9.509, 5.015, 9.942], [2.011, 4.146, 6.246], [0.225, 0.86, 11.851], [1.316, 8.785, 7.743], [4.153, 4.334, 8.198], [3.208, 0.492, 12.354], [5.995, 3.208, 6.188], [0.04, 7.7, 5.734], [4.352, 5.691, 7.338], [0.364, 7.044, 11.389], [1.141, 0.377, 14.346], [7.597, 3.036, 6.083], [9.241, 5.176, 5.844], [2.962, 10.291, 9.159], [10.056, 3.811, 10.863], [4.627, 5.485, 10.939], [9.753, 3.099, 7.554], [8.556, 6.162, 12.294], [5.626, 4.54, 5.324], [3.855, 8.33, 7.638], [4.02, 8.399, 6.008], [4.667, 7.1, 5.272], [5.421, 1.825, 5.584], [1.115, 1.322, 7.764], [5.197, 9.457, 10.131], [2.792, 3.655, 7.599], [5.012, 0.698, 7.934], [2.661, 8.774, 8.66], [3.067, 4.83, 5.204], [4.799, 2.663, 12.73], [8.626, 5.834, 8.899], [8.134, 2.894, 18.461], [1.393, 6.324, 17.322], [2.488, 2.137, 23.519], [5.913, 4.573, 14.792], [6.027, 6.881, 17.574], [4.227, 5.556, 17.566], [7.737, 8.534, 23.092], [2.486, 5.948, 21.997], [0.737, 8.535, 23.095], [0.737, 3.284, 23.094], [7.737, 7.061, 21.704], [4.373, 0.362, 17.697], [0.736, 9.786, 21.51], [3.28, 2.395, 15.487], [0.738, 1.813, 21.704], [5.988, 7.389, 23.518], [0.738, 4.536, 21.512], [4.5, 3.859, 16.22], [9.485, 9.828, 23.465], [4.171, 3.022, 18.095], [5.961, 5.838, 19.799], [4.583, 7.944, 18.666], [9.486, 2.137, 23.518], [9.595, 0.689, 19.801], [4.238, 8.534, 23.095], [7.736, 1.812, 21.704], [5.953, 1.791, 18.32], [5.986, 5.948, 21.996], [9.529, 5.189, 17.156], [9.86, 8.308, 15.784], [8.779, 4.493, 14.522], [2.282, 8.685, 18.746], [2.486, 7.388, 23.52], [0.587, 3.295, 18.484], [5.986, 0.699, 21.994], [9.487, 7.387, 23.52], [7.438, 7.026, 15.817], [5.974, 0.252, 19.804], [4.235, 4.534, 21.513], [0.59, 5.209, 18.79], [7.736, 9.785, 21.508], [9.284, 6.32, 15.622], [4.235, 9.784, 21.511], [6.16, 2.504, 16.434], [2.484, 9.829, 23.468], [2.486, 0.699, 21.995], [0.737, 7.062, 21.705], [9.487, 0.699, 21.993], [5.987, 2.138, 23.519], [5.986, 4.58, 23.47], [9.375, 5.591, 19.835], [0.132, 6.61, 13.955], [7.737, 3.284, 23.095], [4.237, 1.812, 21.705], [2.481, 5.468, 19.769], [4.236, 7.061, 21.708], [7.734, 4.535, 21.511], [2.484, 4.579, 23.471], [4.086, 9.755, 19.371], [9.487, 5.948, 21.995], [8.013, 9.696, 19.392], [0.846, 0.456, 17.609], [1.664, 2.381, 12.948], [2.998, 7.441, 17.313], [4.302, 4.561, 19.398], [9.486, 4.577, 23.468], [9.689, 8.67, 19.225], [0.789, 9.828, 19.364], [5.987, 9.83, 23.467], [9.864, 1.854, 18.016], [7.618, 4.555, 19.431], [4.237, 3.284, 23.096], [7.893, 1.541, 13.602], [7.894, 9.38, 16.043], [5.984, 3.222, 19.757], [7.191, 8.376, 18.16], [1.415, 9.213, 12.475], [10.033, 2.499, 13.881], [7.833, 0.449, 17.81], [7.634, 9.442, 13.849], [5.868, 0.319, 12.448], [3.104, 3.669, 13.527], [7.907, 3.684, 16.32], [9.461, 2.186, 16.082], [4.797, 7.586, 16.122], [2.51, 0.43, 19.938], [2.637, 0.598, 16.383], [4.935, 6.699, 14.112], [6.83, 5.014, 17.576], [2.47, 8.941, 15.94], [6.961, 3.605, 13.029], [0.951, 8.736, 14.554]]}, "notes_on_the_results": {"known_limit": "Where our DFT code holds a lanthanide's 4f shell in the core, it uses pslibrary's PAW files with an added f projector. That projector was set by agreement with VASP, so a repeat in VASP isn't wholly independent. "}, "run_times": ["melt and quench of 2 cells with the learned potential PET-MAD, 64 runs (164 atoms): 2,757 to 4,960 s each on 4 vCPUs (AMD EPYC, Intel Xeon).", "r²SCAN relaxation in our DFT code, 127 runs (164 atoms): 118 to 1,465 s each on 16 vCPUs (AMD EPYC, Intel Xeon).", "HSE06 single point in our DFT code, 4 runs (164 atoms): 840 to 1,235 s each on 16 vCPUs (Intel Xeon)."]}